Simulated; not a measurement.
{"formula": "ScZr6Zn", "space_group": "Amm2", "property": "relaxed structure and formation energy", "method": {"name": "r²SCAN", "program": "dft", "known_error": "On alloys and other crystals with few anions or none in our tests, it missed measured formation enthalpies by 0.05 eV per atom and volumes by 1.5% on average. Its competing phases and elements may have used any of our builds. Put on one zero, their energies agreed within 0.13 meV per atom in nine of ten, but about one magnetic run in fifty ended in another state."}, "notes": ["A learned potential took the relaxation's first steps, and DFT finished it. No distortion of lower symmetry was looked for, except any that an order of spins or orbitals brings, so the crystal may be unstable against one.", "The hull is built from a list of measured and predicted phases of these elements, in the same method. Most of those were relaxed by a learned potential and then loosely by DFT, which in a few left the potential's cell as it was.", "In our tests the cohesive energies of 22 transition metals missed by 0.4 eV per atom on average, and a compound carries its elements' errors in proportion.", "The states at the Fermi level are averaged over about 0.1 eV.", "A label such as Zr1 counts that element's sites, in the structure's order.", "The formation energy is relative to hcp Sc (ferromagnetic in r²SCAN, unlike the real metal; the moments lower that metal by about 40 meV per Sc atom), ω-Zr (lower in r²SCAN than its usual form) and hcp Zn.", "Our list of phases has no other structure of this formula, so none was compared."], "values": {"formation_energy_eV_per_atom": 0.018, "energy_above_hull_meV_per_atom": 121, "cohesive_energy_eV_per_atom": 4.94, "band_gap_eV": 0.0, "states_at_fermi_level_per_eV_per_atom": 1.28, "unenhanced_sommerfeld_coefficient_mJ_per_K2_per_mol_of_atoms": 3.01, "density_g_per_cm3": 6.11, "volume_Å3_per_atom": 22.34, "magnetic_order": "none", "dimensions_of_bonding": 3, "is_polar": true, "nearest_neighbours_Å": {"Zr–Zn": 2.94, "Zr–Zr": 2.98, "Sc–Zr": 3.05}, "neighbours": {"Sc": "10 Zr at 3.05 to 3.28 Å and 2 Zn at 3.22 Å [distorted cuboctahedron]", "Zr1": "10 Zr at 2.99 to 3.26 Å", "Zr2": "10 Zr at 3.08 to 3.28 Å and 2 Sc at 3.28 Å", "Zr3": "2 Zn at 2.94 Å, 7 Zr at 2.98 to 3.28 Å and 2 Sc at 3.05 and 3.25 Å", "Zr4": "7 Zr at 2.99 to 3.20 Å, 2 Zn at 3.01 and 3.27 Å and 2 Sc at 3.23 Å", "Zn": "8 Zr (4 at 2.94, 2 at 3.01 and 2 at 3.27 Å) and 2 Sc at 3.22 Å"}, "lowest_mixture_of_other_formulas": [{"formula": "ScZr8", "space_group": "P6/mmm", "share_of_atoms": 0.75, "formation_energy_eV_per_atom": -0.02, "structure_is_by_analogy": true}, {"formula": "ZrZn", "space_group": "Pm-3m", "share_of_atoms": 0.167, "formation_energy_eV_per_atom": -0.322, "structure_is_from": "the Materials Project"}, {"formula": "ScZn", "space_group": "Pm-3m", "share_of_atoms": 0.083, "formation_energy_eV_per_atom": -0.407, "structure_is_from": "the Materials Project"}], "energy_above_that_mixture_meV_per_atom": 121}, "structure": {"cell": {"a": 4.834, "b": 7.408, "c": 9.982}, "sites": [["Sc", "2a", 0, 0, 0], ["Zr", "2a", 0, 0, 0.4207], ["Zr", "2b", 0.5, 0, 0.2223], ["Zr", "4d", 0, 0.2012, 0.7107], ["Zr", "4e", 0.5, 0.2114, 0.5005], ["Zn", "2b", 0.5, 0, 0.7876]], "relaxed_in": "r²SCAN", "before_relaxation": {"source": "a calculated one from the Alexandria database", "space_group": "Amm2", "cell": {"a": 4.858, "b": 7.395, "c": 9.976}, "sites": [["Sc", "2a", 0, 0, 0], ["Zr", "2a", 0, 0, 0.4211], ["Zr", "2b", 0.5, 0, 0.2221], ["Zr", "4d", 0, 0.2013, 0.7109], ["Zr", "4e", 0.5, 0.2117, 0.5021], ["Zn", "2b", 0.5, 0, 0.7887]]}}, "notes_on_the_results": {"notes": ["No lower state came from starting with parallel or opposed spins."]}, "run_times": {"relaxation_and_ground_state": ["The learned potential PET-MAD, first guess at the structure, which DFT may not use (8 atoms): 12 s on 4 vCPUs (AMD EPYC).", "r²SCAN single point, 20 runs (8 atoms): from 14 s to 72 s (both of those: 192 k-points, spin-polarised, light settings) on 4 vCPUs, summing to 13 min.", "r²SCAN single point (16 atoms, 96 k-points, spin-polarised, light settings): 29 s on 16 vCPUs (Intel Xeon).", "r²SCAN relaxation (8 atoms, 200 k-points, 6 steps): 8 s on 16 vCPUs (AMD EPYC).", "r²SCAN single point with band energies (8 atoms, 240 k-points, bands at 222 k-points): 30 s on 16 vCPUs (Intel Xeon).", "Together these used 69 vCPU-minutes."]}}